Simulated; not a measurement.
{"reaction": "Ru(Me-amd)2 → Ru(Me-amd) + Me-amd", "what": "Loss of Me-amd from bis(N,N'-dimethylacetamidinato)ruthenium as a radical, in the gas", "ligands": {"Me-amd": "N,N'-dimethylacetamidinato"}, "about": "Each species is calculated as one uncharged molecule in vacuum, in its lowest form found, whatever its form in a real solid, liquid or vapour. Molecules are chosen to fill series, and some have never been made.", "series": ["Loss of Me-amd from M(Me-amd)2 as a radical, in the gas", "Loss of X from RuX2 as a radical, in the gas"], "method": {"program": "The DFT code, in Gaussian basis sets, with all electrons and scalar relativity (X2C).", "structures": "Shapes, conformers and spins were searched with the learned potential OrbMol-v2. The lowest few of each spin were then relaxed in PBE0-D3(BJ), which also gave the harmonic vibrations. That used x2c-TZVPPall on C and H, and the energies' basis on other atoms.", "energies": "Single points on those structures, each with a search for lower electronic states, in x2c-TZVPPall (quadruple zeta from K on) with added diffuse functions, and with no counterpoise correction. Open shells are unrestricted, and so is a singlet where that lowers it. Each species has the spin that is lowest in ωB97M-V, which is the main method. ωB97M(2) is a double hybrid. Its second-order term can fail badly for a partly filled d shell, above all in the first row.", "thermal_terms": "An ideal gas at 1 bar, of rigid rotors with PBE0-D3(BJ)'s unscaled harmonic vibrations. The entropy of modes under about 100 cm⁻¹ is damped by Grimme's formula. Only one conformer counts, so entropies and free energies of floppy molecules are rough. All the methods share these terms, and the spin–orbit shift.", "charges_and_bond_orders": "Intrinsic charges and spin populations come from the DFT code's own form of intrinsic atomic orbitals, and bond orders are Wiberg–Mayer indices in similar orbitals.", "spin_orbit_coupling": "Its shift is that of self-consistent two-component PBE0, in a triple-zeta basis with spin–orbit core potentials on heavy atoms. A light degenerate radical has its first-order lowering instead, and a free F, Cl or Br atom has its hydride's shift plus that lowering (an atom's from the DFT code's built-in PBE atom)."}, "check_against_measurements": "This reaction counts as unchecked, as the check had too few cases like it. On 30 measured transition metals' bond enthalpies (nearly all to F, Cl or methyl, and none of them to Zr or Hf), ωB97M-V is off by a mean of 18 kJ/mol (4.8%), and passes the marks that were set beforehand.", "check_of_the_search": "Of 139 random reactions that were searched again, with 2.5 times the effort and other random starts, 0 of 263 species and 2 of 32 saddles came out over 4 kJ/mol lower. The largest fall in a barrier was 41 kJ/mol (13%). The reaction enthalpies moved by a mean of 0.1 kJ/mol (0.04%). That leaves out 1 whose repeat hadn't ended.", "doubts": ["Some of these results are doubtful; see the notes after them."], "products_less_reactants": {"enthalpy_at_298_K_kJ_per_mol": {"ωB97M-V": 428.2, "PBE0-D3(BJ)": 429.7, "r²SCAN-D4": 434.3, "ωB97M(2)": 461.7}, "agreement": "The 4 values agree on its sign. They span 33 kJ/mol, or 8% of ωB97M-V's.", "no_value": {"CCSD(T)": "A run failed, or lacked memory."}, "its_parts_kJ_per_mol": {"ωB97M-V electronic energy": 441.4, "spin–orbit shift": -0.5, "PBE0-D3(BJ) zero-point energy": -13.2, "heating to 298 K": 0.4}, "PBE0-D3(BJ)_entropy_at_298_K_J_per_mol_K": 204, "ωB97M-V_Gibbs_energy_at_1_bar_kJ_per_mol": {"298 K": 367, "500 K": 324, "700 K": 280}, "D3(BJ)_dispersion's_part_of_PBE0's_value_kJ_per_mol": 18.7}, "the_broken_bond_in_PBE0-D3(BJ)": {"ligand": "Me-amd", "binds": "by 2 of its 2 possible donor atoms", "distances_Å": {"Ru–N": [2.051, 2.053]}, "sum_of_those_bonds'_orders": 0.99, "ligand's_intrinsic_charge_e": -0.33, "ligand's_Bader_charge_e": -0.48, "electronic_energy_to_part_the_unrelaxed_fragments_kJ_per_mol": 484, "their_relaxation_afterwards_kJ_per_mol": {"the rest": -12, "the ligand": -29}}, "ceilings_on_the_rate": {"method": "A rough ceiling, as no path was searched: the equilibrium constant, times the rate at which the two products would rejoin if every collision of hard spheres 5 Å across did so, and at most kT/h. A barrier to rejoining, a change of spin or the need to line up makes the real rate lower, perhaps by powers of ten. It's the forward rate alone, in the high-pressure limit, so a small molecule at a reactor's pressure can be far slower, and a surface far faster. The rates aren't checked against measurements, and an error of 10 kJ/mol changes one 8-fold at 300 °C. The methods share their entropies, whose error can be tenfold too, and isn't in the spread.", "200 °C": {"log10_of_the_rate_per_s": {"ωB97M-V": -26.7, "PBE0-D3(BJ)": -26.8, "r²SCAN-D4": -27.3, "ωB97M(2)": -30.4}, "spread_across_methods_in_powers_of_ten": 3.7, "in_ωB97M-V": {"set_by": "the products' parting", "ΔH_kJ_per_mol": 427, "log10_of_the_prefactor_of_exp(−ΔH/RT)_per_s": 20.4}}, "300 °C": {"log10_of_the_rate_per_s": {"ωB97M-V": -18.4, "PBE0-D3(BJ)": -18.5, "r²SCAN-D4": -18.9, "ωB97M(2)": -21.4}, "spread_across_methods_in_powers_of_ten": 3.0, "in_ωB97M-V": {"set_by": "the products' parting", "ΔH_kJ_per_mol": 426, "log10_of_the_prefactor_of_exp(−ΔH/RT)_per_s": 20.4}}, "400 °C": {"log10_of_the_rate_per_s": {"ωB97M-V": -12.6, "PBE0-D3(BJ)": -12.7, "r²SCAN-D4": -13.0, "ωB97M(2)": -15.1}, "spread_across_methods_in_powers_of_ten": 2.6, "in_ωB97M-V": {"set_by": "the products' parting", "ΔH_kJ_per_mol": 425, "log10_of_the_prefactor_of_exp(−ΔH/RT)_per_s": 20.4}}}, "species": [{"species": "Ru(Me-amd)2", "name": "bis(N,N'-dimethylacetamidinato)ruthenium", "formula": "C8H18N4Ru", "spin": "triplet", "⟨S²⟩_in_ωB97M-V": 2.007, "spins_tried": ["singlet", "triplet", "quintet"], "electronic_energies_of_other_low_spins_over_this_one_kJ_per_mol": {"broken-symmetry singlet (a mixture of spins, with ⟨S²⟩ = 0.89 in ωB97M-V)": {"ωB97M-V": 32.1, "PBE0-D3(BJ)": 29.3, "r²SCAN-D4": 25.6, "ωB97M(2)": 28.7}}, "starts_relaxed": {"by the learned potential": 74, "by DFT, until clearly higher": 4}, "in_PBE0-D3(BJ)": {"bonds_to_the_centre": [{"ligand": "Me-amd", "count": 2, "binds": "by 2 of its 2 possible donor atoms", "distances_Å": {"Ru–N": [2.051, 2.053]}, "sum_of_those_bonds'_orders": 0.99, "ligand's_intrinsic_charge_e": -0.33}], "angles_degrees": {"N–Ru–N": [64, 116, 180]}, "centre's_charge_e": {"intrinsic": 0.67, "Bader": 0.97}, "centre's_intrinsic_spin_population": 1.84, "dipole_moment_D": 0.01, "highest_filled_level_eV": -4.71, "orbital_gap_eV": 3.7, "zero_point_energy_kJ_per_mol": 688.0, "entropy_at_298_K_J_per_mol_K": 574, "strongest_harmonic_infrared_bands_[cm⁻¹,km/mol]": [[1252, 222], [1432, 181], [1578, 500], [2992, 441], [3046, 158]], "atoms_Å": "Ru 0.000 0.000 0.000; C -0.369 0.929 -3.117; N 0.178 0.981 -1.793; C 1.467 1.199 -1.564; C 2.465 1.496 -2.634; N 1.743 1.049 -0.275; C 3.076 1.091 0.253; H -0.200 1.862 -3.668; H 0.041 0.106 -3.719; H -1.446 0.781 -3.050; H 2.663 0.594 -3.219; H 3.406 1.850 -2.219; H 2.073 2.248 -3.321; H 3.570 2.048 0.049; H 3.718 0.290 -0.133; H 3.026 0.978 1.335; C 0.392 -0.941 3.110; N -0.177 -0.981 1.794; C -1.466 -1.196 1.567; C -2.493 -1.490 2.610; N -1.743 -1.046 0.277; C -3.084 -1.073 -0.229; H -0.007 -0.126 3.728; H 0.241 -1.881 3.653; H 1.467 -0.789 3.022; H -2.036 -1.781 3.553; H -3.158 -2.287 2.275; H -3.110 -0.605 2.784; H -3.706 -0.257 0.161; H -3.055 -0.974 -1.314; H -3.591 -2.018 0.000"}}, {"species": "Ru(Me-amd)", "name": "(N,N'-dimethylacetamidinato)ruthenium", "formula": "C4H9N2Ru", "spin": "quartet", "⟨S²⟩_in_ωB97M-V": 3.765, "spins_tried": ["doublet", "quartet", "sextet"], "electronic_energies_of_other_low_spins_over_this_one_kJ_per_mol": {"doublet": {"ωB97M-V": 6.3, "PBE0-D3(BJ)": 4.4, "r²SCAN-D4": 1.3, "ωB97M(2)": -7.4}}, "starts_relaxed": {"by the learned potential": 78, "by DFT, until clearly higher": 3}, "in_PBE0-D3(BJ)": {"bonds_to_the_centre": [{"ligand": "Me-amd", "count": 1, "binds": "by 2 of its 2 possible donor atoms", "distances_Å": {"Ru–N": [2.129, 2.14]}, "sum_of_those_bonds'_orders": 1.0, "ligand's_intrinsic_charge_e": -0.43}], "angles_degrees": {"N–Ru–N": [63]}, "centre's_charge_e": {"intrinsic": 0.43, "Bader": 0.51}, "centre's_intrinsic_spin_population": 2.76, "dipole_moment_D": 0.44, "highest_filled_level_eV": -4.68, "orbital_gap_eV": 2.92, "zero_point_energy_kJ_per_mol": 340.7, "entropy_at_298_K_J_per_mol_K": 417, "strongest_harmonic_infrared_bands_[cm⁻¹,km/mol]": [[1241, 58], [1426, 124], [1540, 72], [1571, 378], [2982, 240]], "atoms_Å": "Ru 0.000 0.000 0.000; C -1.388 2.178 2.248; N -0.855 1.682 1.010; C -0.772 2.427 -0.081; C -1.214 3.855 -0.164; N -0.253 1.791 -1.123; C -0.084 2.439 -2.392; H -0.811 3.019 2.654; H -2.435 2.498 2.164; H -1.356 1.380 2.988; H -0.374 4.488 -0.459; H -1.980 3.964 -0.935; H -1.612 4.218 0.780; H 0.349 1.732 -3.098; H -1.033 2.788 -2.821; H 0.592 3.304 -2.341"}}, {"species": "Me-amd", "name": "the neutral radical of the N,N'-dimethylacetamidinato ligand", "formula": "C4H9N2", "smiles": "C[N]C(C)=NC", "spin": "doublet", "⟨S²⟩_in_ωB97M-V": 0.786}], "notes_on_the_results": {"doubts": ["The methods disagree on the spin of Ru(Me-amd): the doublet is lower in ωB97M(2). Every value is for the quartet."]}, "run_times": ["search over shapes, conformers and spins, with the learned potential OrbMol-v2, 3 runs (15 to 31 atoms): 58 to 365 s each on 4 vCPUs (AMD EPYC).", "PBE0-D3(BJ) relaxations and vibrations, in the DFT code (31 atoms): 3,207 s on 16 vCPUs (AMD EPYC).", "single points in four functionals, with PBE0's charges and bond orders, in the DFT code, 2 runs (31 atoms): 489 to 1,001 s each on 16 vCPUs (AMD EPYC).", "PBE0-D3(BJ) relaxations and vibrations, in the DFT code (16 atoms): 1,086 s on 8 vCPUs (AMD EPYC).", "single points in four functionals, with PBE0's charges and bond orders, in the DFT code, 2 runs (16 atoms): 634 to 724 s each on 8 vCPUs (AMD EPYC).", "PBE0-D3(BJ) relaxations and vibrations, in the DFT code (15 atoms): 69 s on 4 vCPUs (AMD EPYC).", "single points in four functionals, with PBE0's charges and bond orders, in the DFT code (15 atoms): 68 s on 4 vCPUs (AMD EPYC).", "PBE0 single points without and with spin–orbit coupling, in the DFT code (31 atoms): 195 s on 16 vCPUs (AMD EPYC).", "CCSD(T), not tried on CPUs once it had given no value on a GPU: 2 s on 4 vCPUs (AMD EPYC).", "PBE0 single points without and with spin–orbit coupling, in the DFT code, 2 runs (15 to 16 atoms): 29 to 213 s each on 4 vCPUs (AMD EPYC).", "CCSD(T) in a triple-zeta basis, and MP2 in a quadruple-zeta one, in the DFT code, in which at least one calculation stopped for want of memory (16 atoms): 1,172 s on 16 vCPUs (AMD EPYC).", "CCSD(T) in a triple-zeta basis, and MP2 in a quadruple-zeta one, in the DFT code (16 atoms): 3,236 s on 32 vCPUs (AMD EPYC).", "CCSD(T) in a triple-zeta basis, and MP2 in a quadruple-zeta one, in the DFT code, 2 runs (15 atoms): 464 to 522 s each on 16 vCPUs (AMD EPYC).", "PBE0-D3(BJ) single points of the two unrelaxed fragments, in the DFT code (16 atoms): 44 s on 8 vCPUs (AMD EPYC)."]}